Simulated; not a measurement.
{"formula": "Ba4SnSb", "space_group": "I4_1/amd", "property": "electric field gradients and quadrupole couplings", "method": {"name": "r²SCAN", "program": "dft", "known_error": "In our tests on 74 crystals, none a known magnet or with a U, 83 quadrupole couplings lay typically 10% from the measured ones, but small ones can be far off, and in four salts with nearly degenerate d orbitals Fe's Mössbauer splittings were mostly 1.6 to 3 times too large."}, "notes": ["The gradients are for atoms at rest. Vzz is the tensor's principal value of largest size. A coupling is the size of eQVzz/h, for the isotope's tabulated quadrupole moment Q (Stone, IAEA, INDC(NDS)-0833, 2021).", "Spin–orbit coupling is left out, which can move the gradients at and beside Sn and Sb. In our tests it moved some heavy elements' by next to nothing, and Bi's in Bi₂Se₃ by over half.", "The gradients are those of the magnetic state, whose order, uneven filling of the orbitals or slight distortion can give a site a gradient or an asymmetry that the structure's symmetry forbids. Where it makes a site's atoms differ, the largest is given. An NQR line leaves out the hyperfine field of that order, which would split it."], "caution": "Some of these results are doubtful; see the notes after them.", "values": {"sites": {"Ba": {"Vzz_1e21_V_per_m2": -1.72, "asymmetry": 0.71, "isotope": "137Ba", "quadrupole_coupling_size_MHz": 9.83, "highest_NQR_line_MHz": 5.31}, "Sn": {"Vzz_1e21_V_per_m2": 0.27, "asymmetry": 0.0}, "Sb": {"Vzz_1e21_V_per_m2": -0.36, "asymmetry": 0.0, "Vzz_axis": "along c", "isotope": "121Sb", "quadrupole_coupling_size_MHz": 4.79, "highest_NQR_line_MHz": 1.44}}}, "structure": {"origin_choice": 2, "cell": {"a": 8.329, "c": 16.69}, "sites": [["Ba", "16f", 0.2478, 0, 1], ["Sn", "4a", 0, 0.75, 0.125], ["Sb", "4b", 0, 0.25, 0.375]], "relaxed_in": "r²SCAN", "starting_structure": "a calculated one from the Alexandria database"}, "ground_state": {"method": "r²SCAN", "program": "dft", "energy_above_hull_meV_per_atom": 25, "magnetic_order": "ferromagnetic"}, "notes_on_the_results": {"notes": ["By Löwdin's projections, Sb's p orbital along the axis of Vzz holds 1.36 electrons, and the two across it 1.35 each on average. These counts move charge from anions to cations, so they compare only between sites with like neighbours, and to about 0.03 electron. In our tests an imbalance of under 0.2 electron followed the gradient poorly.", "At Ba and Sn, a coarser mesh of k-points may change the gradient by up to a quarter, or by 0.04 × 10²¹ V/m² where it is small.", "The remaining notes are on the crystal's structure and ground state.", "DFT often gives a metal weak moments that the real one lacks, so this one's may not be real."]}, "run_times": {"this_property": ["r²SCAN single point with electric field gradients, 2 runs (12 atoms, spin-polarised): 31 s (147 k-points) and 70 s (392 k-points) on 16 vCPUs (AMD EPYC).", "r²SCAN single point (12 atoms, 147 k-points, spin-polarised): 41 s on 16 vCPUs (AMD EPYC).", "Together these used 38 vCPU-minutes."]}}